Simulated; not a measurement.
{"material": "amorphous Ge₁₅Te₄₅Se₄₀", "nominal_atomic_percent": {"Ge": 15.0, "Se": 40.0, "Te": 45.0}, "how_its_cells_were_made": "A learned potential (a NEP) cooled 6 melts of about 100 atoms (starting temperature 1200 K) at 0.7 K/ps, under 0.3 GPa, and another, PET-MAD, annealed them. VASP, in r²SCAN+rVV10 without spin, then relaxed each glass's atoms and volume at 0 K. The melts were cooled under a load, which was chosen to bring six trial glasses near their measured densities. So fast a quench leaves more disorder than a real glass has, and the composition may really crystallise or unmix.", "cell": "Number 6 of 6. One cell's values scatter about the glass's.", "atoms_in_the_cell": {"Ge": 15, "Se": 40, "Te": 45}, "structure": {"method": "A learned potential's quench, last relaxed in r²SCAN+rVV10 by our DFT code.", "cubic_cell_side_angstrom": 14.988, "positions_angstrom": {"Ge": [[3.66, 6.63, 9.63], [13.05, 10.5, 10.07], [2.59, 4.32, 14.86], [3.95, 4.37, 6.63], [10.62, 11.96, 8.79], [12.32, 5.23, 10.93], [10.03, 5.72, 8.13], [9.9, 5.91, 4.61], [8.88, 14.17, 7.48], [10.06, 2.4, 6.7], [9.59, 11.67, 1.19], [7.0, 4.42, 7.04], [0.05, 7.51, 10.06], [0.61, 10.43, 7.61], [10.78, 3.8, 13.09]], "Se": [[10.32, 13.81, 2.05], [10.9, 2.38, 14.89], [10.91, 0.92, 5.1], [7.46, 11.95, 0.17], [8.81, 1.36, 8.45], [9.21, 5.79, 2.42], [11.69, 12.28, 10.9], [11.7, 9.91, 8.2], [0.12, 11.59, 9.62], [4.9, 4.82, 14.93], [11.1, 6.97, 9.82], [5.44, 2.72, 7.51], [11.59, 4.04, 7.49], [12.17, 6.54, 4.77], [8.55, 3.72, 5.3], [2.14, 7.73, 11.12], [1.11, 6.14, 0.32], [2.79, 11.09, 7.12], [5.58, 6.04, 6.04], [13.56, 8.72, 11.55], [2.05, 3.92, 12.57], [7.53, 14.27, 5.53], [8.04, 4.89, 9.09], [8.04, 5.88, 14.28], [12.31, 5.63, 13.26], [14.92, 8.14, 7.77], [5.04, 8.26, 8.57], [2.9, 3.37, 4.83], [9.21, 7.27, 6.45], [14.02, 11.14, 5.94], [1.97, 2.46, 1.21], [11.44, 3.03, 10.91], [14.47, 5.19, 9.97], [2.39, 5.16, 8.24], [4.04, 12.92, 14.43], [11.12, 13.52, 7.08], [8.28, 12.41, 8.99], [5.23, 9.65, 1.98], [8.61, 4.53, 12.46], [5.23, 5.64, 11.13]], "Te": [[5.22, 13.44, 11.55], [12.42, 13.11, 3.24], [8.25, 11.96, 4.7], [6.51, 10.22, 5.86], [1.51, 14.27, 4.45], [4.37, 3.32, 11.72], [0.56, 11.29, 3.9], [7.83, 2.23, 1.33], [11.78, 2.88, 3.51], [2.64, 13.68, 1.75], [14.49, 2.74, 0.55], [8.63, 12.4, 12.94], [4.68, 10.37, 10.01], [5.7, 9.48, 12.4], [14.57, 14.35, 7.51], [2.13, 1.27, 9.98], [5.1, 5.39, 2.48], [2.96, 7.75, 1.18], [5.4, 14.37, 8.98], [5.49, 1.97, 2.75], [13.11, 5.58, 2.6], [14.47, 2.09, 6.9], [5.21, 14.15, 2.77], [8.15, 8.67, 11.34], [1.19, 9.91, 0.48], [0.81, 4.93, 3.91], [14.44, 8.72, 2.99], [4.04, 14.28, 5.51], [14.81, 1.09, 13.35], [2.61, 11.03, 13.39], [6.96, 7.48, 2.38], [11.04, 11.03, 14.11], [9.9, 9.58, 2.76], [7.06, 1.01, 13.94], [2.03, 7.46, 4.05], [9.65, 0.1, 13.61], [14.31, 12.81, 1.12], [14.37, 2.02, 4.15], [12.09, 9.01, 1.2], [9.24, 8.12, 13.75], [2.96, 14.89, 12.43], [13.15, 13.91, 13.86], [2.73, 13.78, 8.22], [4.29, 10.41, 4.25], [14.43, 0.5, 10.05]]}}, "density": {"method": "The volume that VASP's r²SCAN+rVV10 gave after the learned potential's quench.", "known_error": "It was about 4% under the measured density in 32 chalcogenide glasses and films.", "g_per_cm3": 4.93}, "thermal_conductivity": {"method": "Calculated by the harmonic theory of Allen and Feldman, in r²SCAN+rVV10 without spin, by our plane-wave PAW DFT code. That relaxed the cell's atoms again at its volume, to 0.003 eV/Å, and found its force constants by perturbation theory, at 300 eV and Γ. They were interpolated to 4×4×4 wavevectors, with the long-ranged forces of the Born charges. A mode's diffusivity sums its couplings to the others by the heat flux, and we gave that sum's delta function a Gaussian's standard deviation of 0.31 meV, which is four spacings of the lower half of the modes. The modes have Bose–Einstein statistics, and the structure is frozen at every temperature. Anharmonicity, the long free paths of sound waves, any electrons' heat and a film's interfaces are left out.", "known_error": "It usually reads low, and it failed its check on changes. For about 35 chalcogenide glasses and films at room temperature, it gave a median of about 0.75 of the measured value, and 0.6 to 1.15 for eight in ten. Most bulk selenides read about 0.7, as did Ge₂Sb₂Te₅, the best-measured film, while one laboratory's films and two Te-rich glasses mostly read high. It followed the changes among bulk Ge–Ga–Se glasses, but among like tellurides it did worse than assuming none. Other temperatures are unchecked, and many such glasses soften or crystallise below 600 K.", "at_300_k_w_per_m_k": 0.129, "along_x_y_and_z_at_300_k_w_per_m_k": [0.142, 0.135, 0.111], "by_temperature_w_per_m_k": {"100 K": 0.12, "150 K": 0.125, "200 K": 0.127, "250 K": 0.128, "300 K": 0.129, "400 K": 0.13, "500 K": 0.13, "600 K": 0.13}}, "dielectric_response": {"method": "Perturbation theory in r²SCAN+rVV10 by our DFT code, on one shifted k-point, with the ions' part from the harmonic modes at Γ. One soft mode can dominate that part in a cell.", "known_error": "These weren't checked against measurements, and defect levels in a quenched cell's gap can inflate them. In 99 chalcogenide cells the electronic constant was a median 6% above that of a method in VASP, and the static one 9%. In this cell, the program warned that the k-points may be too few for this response.", "electronic_dielectric_constant": 11.6, "static_dielectric_constant": 24.0, "mean_born_charges_e": {"Ge": 2.56, "Se": -1.42, "Te": 0.41}}, "run_times": ["r²SCAN+rVV10 relaxation, perturbation theory with a field and Allen–Feldman sums in our DFT code (100 atoms): 2,921 s on 16 vCPUs (AMD EPYC)."]}